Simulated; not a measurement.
{"formula": "Ta4Co5As5", "space_group": "I-4", "property": "point defect", "of": {"defect": "Ge on As's site", "site": ["As", "8g", 0.0946, 0.2124, 0.7512]}, "method": {"name": "r²SCAN supercell at one k-point, searched from several starting structures in PBEsol, corrected for its size, and set against HSE06's band edges", "program": "VASP 6.6.1, with our DFT code for the band edges and the permittivity, and pydefect 0.10.1 for the correction", "known_error": "Twenty-four acceptors' levels were 0.26 eV from measured ones on average, and mostly too deep; formation energies were 0.5 eV off for Schottky and Frenkel pairs, nearly all in halides, and a like calculation of neutral oxygen vacancies was 0.8 eV off."}, "notes": ["The remaining notes are on the crystal's structure and ground state.", "The gap in r²SCAN is typically 20 to 30% too narrow, by our tests."], "caution": "Some of these results are doubtful; see the notes after them.", "values": {"host_band_gap_eV": 1.89, "stable_charges": [1, 0, -1], "transition_levels": [{"charges": "+1/0", "above_valence_band_eV": 0.73, "below_conduction_band_eV": 1.16}, {"charges": "0/-1", "above_valence_band_eV": 0.87, "below_conduction_band_eV": 1.02}], "formation_energy_with_fermi_level_at_valence_band_top_eV": {"+1": -0.08, "0": 0.65, "-1": 1.51}, "formation_energy_with_fermi_level_in_mid_gap_eV": 0.57, "growth_for_these_energies": {"favours_the_defect": "most", "chemical_potentials_from_elements_at_0_K_eV": {"Ge": -0.39, "As": -0.42}, "in_equilibrium_with": ["elemental Co", "solid CoAs₂ from the Materials Project", "solid TaCoGe from Alexandria"]}, "unpaired_electrons": {"+1": 2, "0": 1, "-1": 0}, "capture_of_a_carrier": {"charge_before": 0, "captures": "electron", "zero_phonon_line_eV": 1.02, "relaxation_energy_eV": 0.32, "mean_phonon_energy_meV": 29, "huang_rhys_factor": 11.1, "classical_barrier_to_nonradiative_capture_eV": 0.39, "emission_peak_if_radiative_eV": 0.7, "emission_width_at_300_K_eV": 0.32}}, "structure": {"cell": {"a": 8.854, "c": 5.656}, "sites": [["Ta", "8g", 0.0979, 0.2003, 0.2517], ["Co", "2a", 0, 0, 0], ["Co", "8g", 0.1061, 0.7095, 0.4876], ["As", "2c", 0, 0.5, 0.25], ["As", "8g", 0.0946, 0.2124, 0.7512]], "relaxed_in": "r²SCAN", "starting_structure": "a calculated one from the Open Quantum Materials Database"}, "ground_state": {"method": "r²SCAN", "program": "our DFT code", "energy_above_hull_meV_per_atom": 0, "magnetic_order": "none"}, "notes_on_the_results": {"notes": ["Charges from +1 to −1 were calculated, in a supercell of 56 atoms whose images lie 10.5 Å apart. There, at one mean-value k-point, away from Γ, VASP relaxed ten defect structures with PBEsol, and then, with r²SCAN, the best at each charge that the defect held. A relaxation stops, often at its first step in the second functional, once it is predicted to gain under 4 meV more in the first or 8 meV in the second, and that gain is counted. One that runs out of steps may have up to 50 meV left. The size correction (after Kumagai and Oba) uses a static permittivity of 25. Of two sites it is on the one that is lowest at a charge of −1, by 0.22 eV in PBEsol. Its other charges were started only there, and on another site its levels may differ.", "Aligned by the mean electrostatic potential, HSE06's valence-band top lies 0.51 eV below r²SCAN's, and its conduction-band bottom 0.03 eV above r²SCAN's, whose gap is 1.34 eV with the supercell's settings. These values leave out spin–orbit coupling, which narrows the ground state's gap by 0.02 eV. Unless it is said below, a deep level stays put while those edges move, so its depth changes by that edge's shift.", "At a charge of −1, it has 4 Co at 2.43 to 2.53 Å and 5 Ta at 2.79 to 2.90 Å, where As had 4 Co at 2.39 to 2.49 Å and 5 Ta at 2.80 to 2.90 Å. At a charge of 0, with one unpaired electron and 60% of the atoms' spin on one Co, it has 4 Co at 2.43 to 2.58 Å and 5 Ta at 2.80 to 2.89 Å, where As had 4 Co at 2.39 to 2.49 Å and 5 Ta at 2.80 to 2.90 Å. At a charge of +1, with two unpaired electrons and 66% of the atoms' spin on two Co, it has 4 Co at 2.42 to 2.54 Å and 5 Ta at 2.79 to 2.84 Å, where As had 4 Co at 2.39 to 2.49 Å and 5 Ta at 2.80 to 2.90 Å.", "At a charge of 0 the defect can capture an electron from the conduction-band bottom, which frees 1.02 eV. The atoms then move, by 2.1 amu^½ Å in mass-weighted distance, and give 0.32 eV to phonons, so the emission peaks at 0.70 eV. By the forces that set off that motion, the phonons' mean energy is 29 meV, and so the Huang–Rhys factor is 11. That makes the band 0.22 eV wide at half its height in the cold, and 0.32 eV at 300 K. The two states' parabolas cross 0.39 eV up, which is the classical barrier to capture without light. Any error in HSE06's gap passes into these energies. Stiff modes rule the phonons' mean energy, so the Huang–Rhys factor is a lower bound. In our tests in GaN, this method's emission peaks were 0.15 to 0.9 eV too low.", "With the Fermi level less than 0.08 eV above the valence-band top, or less than 0.37 eV below the conduction-band bottom, its energy is below zero, so it would form until it had pushed the Fermi level back.", "The charge 0 is stable by only 0.07 eV, which is within this method's error, so it may not be stable at all. Each charge's spin was chosen at a k-point that splits degenerate levels, and in PBEsol unless another came close there, so a higher one may be the true one. Only the nearest neighbours are listed, so longer bonds may be left out. HSE06 may make the gap of a non-magnetic compound of Co far too wide, as it does pyrite's by over 1 eV, so levels may lie nearer one edge or both than is given. The edges' error also passes into the formation energies of charged states, and of those with a shallow or localised carrier."]}, "run_times": {"this_property": ["Our DFT code, r²SCAN single point (14 atoms, 45 k-points): 15 s on 4 vCPUs (AMD EPYC).", "Our DFT code, HSE06 single point with band energies (14 atoms, 81 k-points, bands at 7 k-points): 3.9 min on 16 vCPUs (AMD EPYC).", "Our DFT code, r²SCAN single point with band energies (14 atoms, 5×5×5 k-mesh, bands at 4 k-points): 26 s on 4 vCPUs (AMD EPYC).", "Our DFT code, r²SCAN DFPT Γ-point phonons, permittivity and Born charges with their ground state (14 atoms, 96 k-points, further k-points of its own for the field's response): 77 s on 16 vCPUs (AMD EPYC).", "pydefect, finite-size charge corrections, 12 runs: 3 to 5 s each on 4 vCPUs (AMD EPYC), summing to 39 s.", "Its runs, timed or not, include those on the perfect crystal, and any on an element, but not those behind its hull of competing phases."]}}